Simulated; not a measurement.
{"formula": "La2SbN", "space_group": "Pnma", "property": "band gap under pressure", "method": {"name": "r²SCAN+rVV10, from cells of slightly less and more volume with the shape and atoms relaxed, at 0 K", "program": "dft", "known_error": "In our tests of r²SCAN on nine mostly stiff crystals without moments, the gap's dE/d ln V was on average 1.0 eV from the measured one and its dE/dP 7 meV per GPa, though a soft crystal's error per GPa can be many times that."}, "notes": ["The slopes leave out spin–orbit coupling, which can change them."], "caution": "Some of these results are doubtful; see the notes after them.", "values": {"gap_slope_with_pressure_meV_per_GPa": null, "gap_slope_with_log_volume_eV": null, "least_direct_gap_slope_with_log_volume_eV": null, "hydrostatic_bulk_modulus_GPa": 37.3}, "structure": {"cell": {"a": 7.602, "b": 4.402, "c": 13.118}, "sites": [["La", "4c", 0.0946, 0.25, 0.2372], ["La", "4c", 0.1808, 0.25, 0.9614], ["Sb", "4c", 0.126, 0.25, 0.6384], ["N", "4c", 0.4468, 0.25, 0.4099]], "relaxed_in": "r²SCAN+rVV10", "starting_structure": "a calculated one from the Alexandria database"}, "ground_state": {"method": "r²SCAN+rVV10", "program": "dft", "energy_above_hull_meV_per_atom": 53, "band_gap_eV": 0.43, "band_gap_with_spin_orbit_eV": 0.37, "magnetic_order": "none"}, "notes_on_the_results": {"notes": ["With 2% less and more volume (steps of 0.02 in ln V), and the shape and atoms relaxed, the pressure changes by +0.71 and −0.78 GPa, which is a bulk modulus of 37.3 GPa. Each 1% of volume changes a by 0.22%, b by −0.27% and c by 1.05%.", "The r²SCAN+rVV10 gap changes by +16 meV when squeezed and by −25 meV when stretched. Those make no single slope. The squeezed side alone gives a dE/d ln V of −0.82 eV and the stretched side −1.24, and neither counts as a result.", "The least direct gap changes by +16 meV when squeezed and by −25 meV when stretched. Those make no single slope. The squeezed side alone gives a dE/d ln V of −0.82 eV and the stretched side −1.24, and neither counts as a result.", "The remaining notes are on the crystal's structure and ground state.", "The crystal lies 53 meV per atom above another structure of this formula, one built by analogy with a form of La₂BiN, in space group P4/nmm.", "In r²SCAN+rVV10, a gap as narrow as this crystal's is often half the real one, or less."]}, "run_times": {"this_property": ["r²SCAN+rVV10 relaxation in a fixed cell, 8 runs (16 atoms, 135 k-points): from 16 s (3 steps) to 39 s (5 steps) on 16 vCPUs, summing to 3.8 min.", "r²SCAN+rVV10 single point with band energies, 3 runs (16 atoms, 60 k-points, bands at 28 k-points): 11 to 13 s each on 16 vCPUs, summing to 36 s.", "Together these used 70 vCPU-minutes."]}}